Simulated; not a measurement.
{"series": "Quadrupole couplings: single H atoms in oxygen vacancies in amorphous In–Ga–Zn oxides with In:Ga = 2:1", "what_changes": "Zn's share of the cations, and the rate of cooling where the members' names differ in it", "about": "These values are gathered from the members' own records, and the series may have further members that aren't given here. A pair of members is compared in the methods that have both. The methods disagree on it if two put it in opposite orders, each by more than any stated margin, and it's otherwise too close to tell if one is within that margin. Signs are counted likewise. A percentage is null where the mean size is within the margin. Agreement between methods doesn't show that they're right.", "quantities": [{"quantity": "the mean over a film of the size of ²H's C_Q at an H on metal at charge +1, in MHz", "methods_and_checks": ["Plane-wave PAW DFT in VASP 6.6.1, with the potentials In_d, Ga_d_GW, Zn, O and H, at 450 eV, in a periodic amorphous cell of about 72 metal atoms, made self-consistent at the one k-point (¼, ¼, ¼). Each run begins with a rough one in PBEsol, which in a charged cell gives a BRMIX warning, as it starts from neutral atoms. Every run is a single point at a structure that r²SCAN relaxed in our DFT code, in a cell that a learned potential had quenched. A defect's structure is a minimum from a search about one site. It needn't be the lowest there, nor its charge the stable one. The cell has one defect for about 100 O, and a uniform background cancels any charge. Its O are matched to the perfect film's by the least movement, which also names any vacant site, and a distance from the defect is from the nearest of that site and its H. r²SCAN and LAK are meta-GGAs, and HSE06 is a screened hybrid. A quadrupole coupling, as NMR sees it, is C_Q = eQV_zz/h, where V_zz is the largest principal value in size of the electric field gradient at the nucleus, with the atoms at rest and no spin. η is that tensor's asymmetry, from 0 to 1, and near 1 the sign of C_Q means little. Q is 2.85783 for ²H, −25.58 for ¹⁷O, 772 for ¹¹⁵In, 107 for ⁷¹Ga and 122 for ⁶⁷Zn, in mb (Pyykkö, Mol. Phys. 116, 1328, 2018), the last good to 8%. The cores are frozen, so their polarisation is left out. The atoms described are any H, any hydroxyl's O, the nearest metal to any H on metal and, where electrons are trapped, the nearby metal or pair of metals whose spheres gain most s electrons in r²SCAN. Beside an H, those must also match the metals that hold the electrons in our DFT code. If that leaves no O or no metal, the most changed one is added, which is that within 4 Å whose 1s level the defect moves most, up or down. In, Ga and Zn count as bonded to O within 2.65, 2.35 and 2.5 Å, and to H within 2.45, 2.2 and 2.25, and H to O within 1.3. Against PySCF's r²SCAN with all electrons in 11 small molecules, the gradients at In, Ga and Zn were on average 10 to 12% too small with the usual potentials, and 2 to 4% with semicore ones, which free the next s and p shells. With either they were about 4% too small at O, and 3% too large at H. In four cells of amorphous InGaZnO₄, semicore potentials raised In's by 10%, Ga's by 9% and Zn's by 4%. No value here is corrected for that. In five defects' cells with the usual potentials, a cutoff of 600 eV or four k-points moved an element's in r²SCAN by under 1% on average. No larger cell was tried, and no second code has repeated a film. Against seven measured couplings of Zn, Ga and O in crystalline oxides and hydroxides, r²SCAN's median miss was 20%, which misses our bar of 15%, LAK's 20% and HSE06's 18%. r²SCAN's were 20 to 26% too small at three Ga, 43% at the one Zn, and up to 17% too large at three O. With semicore potentials, which we tried afterwards, its median miss was 18%. We found none at In or H, or in a film. Sites with no such form, which can be most of them, give no value. Two sites that lead to one form count once, and a quantity is over those that have it in all its methods. The methods share their atoms, so they can agree on a difference that is only the sample's scatter."], "members": [{"member": "In:Ga:Zn = 2:1:0, cooled at 10 K/ps", "note": "Over 24 values, with a standard error of about 0.003. In 6, the form leaves a lasting rearrangement of the film. In 1, the form relaxes to another structure in HSE06.", "r²SCAN": 0.052, "LAK": 0.055, "HSE06": 0.054}, {"member": "In:Ga:Zn = 2:1:1, cooled at 10 K/ps", "note": "Over 24 values, with a standard error of about 0.004. In 4, the form leaves a lasting rearrangement of the film.", "r²SCAN": 0.052, "LAK": 0.054, "HSE06": 0.053}, {"member": "In:Ga:Zn = 4:2:3, cooled at 10 K/ps", "note": "Over 18 values, with a standard error of about 0.005. In 2, the form leaves a lasting rearrangement of the film.", "r²SCAN": 0.056, "LAK": 0.058, "HSE06": 0.057}, {"member": "In:Ga:Zn = 2:1:2, cooled at 10 K/ps", "note": "Over 21 values, with a standard error of about 0.004. In 4, the form leaves a lasting rearrangement of the film. In 1, the form lies over another that a wider search found at its site.", "r²SCAN": 0.061, "LAK": 0.064, "HSE06": 0.063}, {"member": "In:Ga:Zn = 2:1:3, cooled at 10 K/ps", "note": "Over 21 values, with a standard error of about 0.003. In 2, the form leaves a lasting rearrangement of the film.", "r²SCAN": 0.051, "LAK": 0.052, "HSE06": 0.052}], "agreement": {"margin": 0.007, "all methods": {"on_each_member's_sign": {"agree": 5, "disagree": 0}, "on_each_pair's_order": {"agree": 3, "disagree": 0, "too_close_to_tell": 7}}, "LAK against r²SCAN": {"on_each_member's_sign": {"agree": 5, "disagree": 0}, "on_each_pair's_order": {"agree": 3, "disagree": 0, "too_close_to_tell": 7}, "mean_difference": 0.0022, "mean_absolute_difference_as_percent_of_the_mean_size": 4.0, "mean_absolute_difference_in_changes_between_members_as_percent_of_their_mean_size": null}, "HSE06 against r²SCAN": {"on_each_member's_sign": {"agree": 5, "disagree": 0}, "on_each_pair's_order": {"agree": 3, "disagree": 0, "too_close_to_tell": 7}, "mean_difference": 0.0014, "mean_absolute_difference_as_percent_of_the_mean_size": 2.6, "mean_absolute_difference_in_changes_between_members_as_percent_of_their_mean_size": null}}}, {"quantity": "the mean over a film of the size of ²H's C_Q at an H on metal at charge −1 (with two electrons trapped on metals), in MHz", "methods_and_checks": ["Plane-wave PAW DFT in VASP 6.6.1, with the potentials In_d, Ga_d_GW, Zn, O and H, at 450 eV, in a periodic amorphous cell of about 72 metal atoms, made self-consistent at the one k-point (¼, ¼, ¼). Each run begins with a rough one in PBEsol, which in a charged cell gives a BRMIX warning, as it starts from neutral atoms. Every run is a single point at a structure that r²SCAN relaxed in our DFT code, in a cell that a learned potential had quenched. A defect's structure is a minimum from a search about one site. It needn't be the lowest there, nor its charge the stable one. The cell has one defect for about 100 O, and a uniform background cancels any charge. Its O are matched to the perfect film's by the least movement, which also names any vacant site, and a distance from the defect is from the nearest of that site and its H. r²SCAN and LAK are meta-GGAs, and HSE06 is a screened hybrid. A quadrupole coupling, as NMR sees it, is C_Q = eQV_zz/h, where V_zz is the largest principal value in size of the electric field gradient at the nucleus, with the atoms at rest and no spin. η is that tensor's asymmetry, from 0 to 1, and near 1 the sign of C_Q means little. Q is 2.85783 for ²H, −25.58 for ¹⁷O, 772 for ¹¹⁵In, 107 for ⁷¹Ga and 122 for ⁶⁷Zn, in mb (Pyykkö, Mol. Phys. 116, 1328, 2018), the last good to 8%. The cores are frozen, so their polarisation is left out. The atoms described are any H, any hydroxyl's O, the nearest metal to any H on metal and, where electrons are trapped, the nearby metal or pair of metals whose spheres gain most s electrons in r²SCAN. Beside an H, those must also match the metals that hold the electrons in our DFT code. If that leaves no O or no metal, the most changed one is added, which is that within 4 Å whose 1s level the defect moves most, up or down. In, Ga and Zn count as bonded to O within 2.65, 2.35 and 2.5 Å, and to H within 2.45, 2.2 and 2.25, and H to O within 1.3. Against PySCF's r²SCAN with all electrons in 11 small molecules, the gradients at In, Ga and Zn were on average 10 to 12% too small with the usual potentials, and 2 to 4% with semicore ones, which free the next s and p shells. With either they were about 4% too small at O, and 3% too large at H. In four cells of amorphous InGaZnO₄, semicore potentials raised In's by 10%, Ga's by 9% and Zn's by 4%. No value here is corrected for that. In five defects' cells with the usual potentials, a cutoff of 600 eV or four k-points moved an element's in r²SCAN by under 1% on average. No larger cell was tried, and no second code has repeated a film. Against seven measured couplings of Zn, Ga and O in crystalline oxides and hydroxides, r²SCAN's median miss was 20%, which misses our bar of 15%, LAK's 20% and HSE06's 18%. r²SCAN's were 20 to 26% too small at three Ga, 43% at the one Zn, and up to 17% too large at three O. With semicore potentials, which we tried afterwards, its median miss was 18%. We found none at In or H, or in a film. Sites with no such form, which can be most of them, give no value. Two sites that lead to one form count once, and a quantity is over those that have it in all its methods. The methods share their atoms, so they can agree on a difference that is only the sample's scatter."], "members": [{"member": "In:Ga:Zn = 2:1:0, cooled at 10 K/ps", "note": "Over 23 values, with a standard error of about 0.004. In 15, the form lies over another that a wider search found at its site. In 23, the form is of a sort that in HSE06 is almost never as stable as charge +1, except in Ga-rich films with no In. In 16, the form is shallow in r²SCAN, and may ionise in a larger cell. In 2, the form relaxes to another structure in HSE06. In 7, the form leaves a lasting rearrangement of the film.", "r²SCAN": 0.064, "LAK": 0.067, "HSE06": 0.066}, {"member": "In:Ga:Zn = 2:1:1, cooled at 10 K/ps", "note": "Over 34 values, with a standard error of about 0.003. In 26, the form is shallow in r²SCAN, and may ionise in a larger cell. In 21, the form lies over another that a wider search found at its site. In 34, the form is of a sort that in HSE06 is almost never as stable as charge +1, except in Ga-rich films with no In. In 6, the form leaves a lasting rearrangement of the film. In 3, the form relaxes to another structure in HSE06.", "r²SCAN": 0.059, "LAK": 0.062, "HSE06": 0.061}, {"member": "In:Ga:Zn = 4:2:3, cooled at 10 K/ps", "note": "Over 23 values, with a standard error of about 0.004. In 23, the form is of a sort that in HSE06 is almost never as stable as charge +1, except in Ga-rich films with no In. In 14, the form lies over another that a wider search found at its site. In 16, the form is shallow in r²SCAN, and may ionise in a larger cell. In 2, the form leaves a lasting rearrangement of the film.", "r²SCAN": 0.059, "LAK": 0.061, "HSE06": 0.061}, {"member": "In:Ga:Zn = 2:1:2, cooled at 10 K/ps", "note": "Over 25 values, with a standard error of about 0.004. In 25, the form is of a sort that in HSE06 is almost never as stable as charge +1, except in Ga-rich films with no In. In 18, the form is shallow in r²SCAN, and may ionise in a larger cell. In 5, the form leaves a lasting rearrangement of the film. In 12, the form lies over another that a wider search found at its site. In 1, the form relaxes to another structure in HSE06.", "r²SCAN": 0.062, "LAK": 0.064, "HSE06": 0.064}, {"member": "In:Ga:Zn = 2:1:3, cooled at 10 K/ps", "note": "Over 25 values, with a standard error of about 0.003. In 7, the form leaves a lasting rearrangement of the film. In 11, the form lies over another that a wider search found at its site. In 25, the form is of a sort that in HSE06 is almost never as stable as charge +1, except in Ga-rich films with no In. In 19, the form is shallow in r²SCAN, and may ionise in a larger cell. In 3, the form relaxes to another structure in HSE06.", "r²SCAN": 0.055, "LAK": 0.057, "HSE06": 0.057}], "agreement": {"margin": 0.006, "all methods": {"on_each_member's_sign": {"agree": 5, "disagree": 0}, "on_each_pair's_order": {"agree": 2, "disagree": 0, "too_close_to_tell": 8}}, "LAK against r²SCAN": {"on_each_member's_sign": {"agree": 5, "disagree": 0}, "on_each_pair's_order": {"agree": 2, "disagree": 0, "too_close_to_tell": 8}, "mean_difference": 0.0024, "mean_absolute_difference_as_percent_of_the_mean_size": 4.0, "mean_absolute_difference_in_changes_between_members_as_percent_of_their_mean_size": null}, "HSE06 against r²SCAN": {"on_each_member's_sign": {"agree": 5, "disagree": 0}, "on_each_pair's_order": {"agree": 2, "disagree": 0, "too_close_to_tell": 8}, "mean_difference": 0.002, "mean_absolute_difference_as_percent_of_the_mean_size": 3.3, "mean_absolute_difference_in_changes_between_members_as_percent_of_their_mean_size": null}}}, {"quantity": "the mean over a film of the size of ¹¹⁵In's C_Q at a metal with a share of the trapped electrons at charge −1 (with two electrons trapped on metals), in MHz", "methods_and_checks": ["Plane-wave PAW DFT in VASP 6.6.1, with the potentials In_d, Ga_d_GW, Zn, O and H, at 450 eV, in a periodic amorphous cell of about 72 metal atoms, made self-consistent at the one k-point (¼, ¼, ¼). Each run begins with a rough one in PBEsol, which in a charged cell gives a BRMIX warning, as it starts from neutral atoms. Every run is a single point at a structure that r²SCAN relaxed in our DFT code, in a cell that a learned potential had quenched. A defect's structure is a minimum from a search about one site. It needn't be the lowest there, nor its charge the stable one. The cell has one defect for about 100 O, and a uniform background cancels any charge. Its O are matched to the perfect film's by the least movement, which also names any vacant site, and a distance from the defect is from the nearest of that site and its H. r²SCAN and LAK are meta-GGAs, and HSE06 is a screened hybrid. A quadrupole coupling, as NMR sees it, is C_Q = eQV_zz/h, where V_zz is the largest principal value in size of the electric field gradient at the nucleus, with the atoms at rest and no spin. η is that tensor's asymmetry, from 0 to 1, and near 1 the sign of C_Q means little. Q is 2.85783 for ²H, −25.58 for ¹⁷O, 772 for ¹¹⁵In, 107 for ⁷¹Ga and 122 for ⁶⁷Zn, in mb (Pyykkö, Mol. Phys. 116, 1328, 2018), the last good to 8%. The cores are frozen, so their polarisation is left out. The atoms described are any H, any hydroxyl's O, the nearest metal to any H on metal and, where electrons are trapped, the nearby metal or pair of metals whose spheres gain most s electrons in r²SCAN. Beside an H, those must also match the metals that hold the electrons in our DFT code. If that leaves no O or no metal, the most changed one is added, which is that within 4 Å whose 1s level the defect moves most, up or down. In, Ga and Zn count as bonded to O within 2.65, 2.35 and 2.5 Å, and to H within 2.45, 2.2 and 2.25, and H to O within 1.3. Against PySCF's r²SCAN with all electrons in 11 small molecules, the gradients at In, Ga and Zn were on average 10 to 12% too small with the usual potentials, and 2 to 4% with semicore ones, which free the next s and p shells. With either they were about 4% too small at O, and 3% too large at H. In four cells of amorphous InGaZnO₄, semicore potentials raised In's by 10%, Ga's by 9% and Zn's by 4%. No value here is corrected for that. In five defects' cells with the usual potentials, a cutoff of 600 eV or four k-points moved an element's in r²SCAN by under 1% on average. No larger cell was tried, and no second code has repeated a film. Against seven measured couplings of Zn, Ga and O in crystalline oxides and hydroxides, r²SCAN's median miss was 20%, which misses our bar of 15%, LAK's 20% and HSE06's 18%. r²SCAN's were 20 to 26% too small at three Ga, 43% at the one Zn, and up to 17% too large at three O. With semicore potentials, which we tried afterwards, its median miss was 18%. We found none at In or H, or in a film. Sites with no such form, which can be most of them, give no value. Two sites that lead to one form count once, and a quantity is over those that have it in all its methods. The methods share their atoms, so they can agree on a difference that is only the sample's scatter."], "members": [{"member": "In:Ga:Zn = 2:1:0, cooled at 10 K/ps", "note": "Over 26 values, with a standard error of about 21. In 16, the form lies over another that a wider search found at its site. In 26, the form is of a sort that in HSE06 is almost never as stable as charge +1, except in Ga-rich films with no In. In 16, the form is shallow in r²SCAN, and may ionise in a larger cell. In 3, the form relaxes to another structure in HSE06. In 7, the form leaves a lasting rearrangement of the film.", "r²SCAN": 267.0, "LAK": 275.0, "HSE06": 284.0}, {"member": "In:Ga:Zn = 2:1:1, cooled at 10 K/ps", "note": "Over 33 values, with a standard error of about 11. In 27, the form is shallow in r²SCAN, and may ionise in a larger cell. In 18, the form lies over another that a wider search found at its site. In 33, the form is of a sort that in HSE06 is almost never as stable as charge +1, except in Ga-rich films with no In. In 5, the form leaves a lasting rearrangement of the film. In 1, the form relaxes to another structure in HSE06.", "r²SCAN": 262.0, "LAK": 270.0, "HSE06": 279.0}, {"member": "In:Ga:Zn = 4:2:3, cooled at 10 K/ps", "note": "Over 27 values, with a standard error of about 14. In 27, the form is of a sort that in HSE06 is almost never as stable as charge +1, except in Ga-rich films with no In. In 14, the form lies over another that a wider search found at its site. In 17, the form is shallow in r²SCAN, and may ionise in a larger cell. In 1, the form leaves a lasting rearrangement of the film.", "r²SCAN": 247.0, "LAK": 256.0, "HSE06": 264.0}, {"member": "In:Ga:Zn = 2:1:2, cooled at 10 K/ps", "note": "Over 28 values, with a standard error of about 17. In 28, the form is of a sort that in HSE06 is almost never as stable as charge +1, except in Ga-rich films with no In. In 18, the form is shallow in r²SCAN, and may ionise in a larger cell. In 4, the form leaves a lasting rearrangement of the film. In 13, the form lies over another that a wider search found at its site. In 1, the form relaxes to another structure in HSE06.", "r²SCAN": 258.0, "LAK": 267.0, "HSE06": 276.0}, {"member": "In:Ga:Zn = 2:1:3, cooled at 10 K/ps", "note": "Over 27 values, with a standard error of about 20. In 9, the form leaves a lasting rearrangement of the film. In 8, the form lies over another that a wider search found at its site. In 27, the form is of a sort that in HSE06 is almost never as stable as charge +1, except in Ga-rich films with no In. In 19, the form is shallow in r²SCAN, and may ionise in a larger cell. In 5, the form relaxes to another structure in HSE06.", "r²SCAN": 314.0, "LAK": 324.0, "HSE06": 334.0}], "agreement": {"margin": 29.0, "all methods": {"on_each_member's_sign": {"agree": 5, "disagree": 0}, "on_each_pair's_order": {"agree": 4, "disagree": 0, "too_close_to_tell": 6}}, "LAK against r²SCAN": {"on_each_member's_sign": {"agree": 5, "disagree": 0}, "on_each_pair's_order": {"agree": 4, "disagree": 0, "too_close_to_tell": 6}, "mean_difference": 8.8, "mean_absolute_difference_as_percent_of_the_mean_size": 3.3, "mean_absolute_difference_in_changes_between_members_as_percent_of_their_mean_size": null}, "HSE06 against r²SCAN": {"on_each_member's_sign": {"agree": 5, "disagree": 0}, "on_each_pair's_order": {"agree": 4, "disagree": 0, "too_close_to_tell": 6}, "mean_difference": 17.8, "mean_absolute_difference_as_percent_of_the_mean_size": 6.6, "mean_absolute_difference_in_changes_between_members_as_percent_of_their_mean_size": null}}}, {"quantity": "the mean over a film of the size of ¹¹⁵In's C_Q at the nearest metal to an H on metal at charge +1, in MHz", "methods_and_checks": ["Plane-wave PAW DFT in VASP 6.6.1, with the potentials In_d, Ga_d_GW, Zn, O and H, at 450 eV, in a periodic amorphous cell of about 72 metal atoms, made self-consistent at the one k-point (¼, ¼, ¼). Each run begins with a rough one in PBEsol, which in a charged cell gives a BRMIX warning, as it starts from neutral atoms. Every run is a single point at a structure that r²SCAN relaxed in our DFT code, in a cell that a learned potential had quenched. A defect's structure is a minimum from a search about one site. It needn't be the lowest there, nor its charge the stable one. The cell has one defect for about 100 O, and a uniform background cancels any charge. Its O are matched to the perfect film's by the least movement, which also names any vacant site, and a distance from the defect is from the nearest of that site and its H. r²SCAN and LAK are meta-GGAs, and HSE06 is a screened hybrid. A quadrupole coupling, as NMR sees it, is C_Q = eQV_zz/h, where V_zz is the largest principal value in size of the electric field gradient at the nucleus, with the atoms at rest and no spin. η is that tensor's asymmetry, from 0 to 1, and near 1 the sign of C_Q means little. Q is 2.85783 for ²H, −25.58 for ¹⁷O, 772 for ¹¹⁵In, 107 for ⁷¹Ga and 122 for ⁶⁷Zn, in mb (Pyykkö, Mol. Phys. 116, 1328, 2018), the last good to 8%. The cores are frozen, so their polarisation is left out. The atoms described are any H, any hydroxyl's O, the nearest metal to any H on metal and, where electrons are trapped, the nearby metal or pair of metals whose spheres gain most s electrons in r²SCAN. Beside an H, those must also match the metals that hold the electrons in our DFT code. If that leaves no O or no metal, the most changed one is added, which is that within 4 Å whose 1s level the defect moves most, up or down. In, Ga and Zn count as bonded to O within 2.65, 2.35 and 2.5 Å, and to H within 2.45, 2.2 and 2.25, and H to O within 1.3. Against PySCF's r²SCAN with all electrons in 11 small molecules, the gradients at In, Ga and Zn were on average 10 to 12% too small with the usual potentials, and 2 to 4% with semicore ones, which free the next s and p shells. With either they were about 4% too small at O, and 3% too large at H. In four cells of amorphous InGaZnO₄, semicore potentials raised In's by 10%, Ga's by 9% and Zn's by 4%. No value here is corrected for that. In five defects' cells with the usual potentials, a cutoff of 600 eV or four k-points moved an element's in r²SCAN by under 1% on average. No larger cell was tried, and no second code has repeated a film. Against seven measured couplings of Zn, Ga and O in crystalline oxides and hydroxides, r²SCAN's median miss was 20%, which misses our bar of 15%, LAK's 20% and HSE06's 18%. r²SCAN's were 20 to 26% too small at three Ga, 43% at the one Zn, and up to 17% too large at three O. With semicore potentials, which we tried afterwards, its median miss was 18%. We found none at In or H, or in a film. Sites with no such form, which can be most of them, give no value. Two sites that lead to one form count once, and a quantity is over those that have it in all its methods. The methods share their atoms, so they can agree on a difference that is only the sample's scatter."], "members": [{"member": "In:Ga:Zn = 2:1:0, cooled at 10 K/ps", "note": "Over 10 values, with a standard error of about 26. In 2, the form leaves a lasting rearrangement of the film.", "r²SCAN": 164.0, "LAK": 164.0, "HSE06": 172.0}, {"member": "In:Ga:Zn = 2:1:1, cooled at 10 K/ps", "note": "Over 9 values, with a standard error of about 38. In 3, the form leaves a lasting rearrangement of the film.", "r²SCAN": 247.0, "LAK": 244.0, "HSE06": 259.0}, {"member": "In:Ga:Zn = 4:2:3, cooled at 10 K/ps", "note": "Over 7 values, with a standard error of about 15.", "r²SCAN": 192.0, "LAK": 190.0, "HSE06": 202.0}, {"member": "In:Ga:Zn = 2:1:2, cooled at 10 K/ps", "note": "Over 4 values, with a standard error of about 52. In 1, the form leaves a lasting rearrangement of the film.", "r²SCAN": 321.0, "LAK": 317.0, "HSE06": 337.0}, {"member": "In:Ga:Zn = 2:1:3, cooled at 10 K/ps", "note": "Over 7 values, with a standard error of about 38. In 1, the form leaves a lasting rearrangement of the film.", "r²SCAN": 221.0, "LAK": 220.0, "HSE06": 232.0}], "agreement": {"margin": 74.0, "all methods": {"on_each_member's_sign": {"agree": 5, "disagree": 0}, "on_each_pair's_order": {"agree": 4, "disagree": 0, "too_close_to_tell": 6}}, "LAK against r²SCAN": {"on_each_member's_sign": {"agree": 5, "disagree": 0}, "on_each_pair's_order": {"agree": 4, "disagree": 0, "too_close_to_tell": 6}, "mean_difference": -2.0, "mean_absolute_difference_as_percent_of_the_mean_size": 0.9, "mean_absolute_difference_in_changes_between_members_as_percent_of_their_mean_size": null}, "HSE06 against r²SCAN": {"on_each_member's_sign": {"agree": 5, "disagree": 0}, "on_each_pair's_order": {"agree": 4, "disagree": 0, "too_close_to_tell": 6}, "mean_difference": 11.4, "mean_absolute_difference_as_percent_of_the_mean_size": 5.0, "mean_absolute_difference_in_changes_between_members_as_percent_of_their_mean_size": null}}}, {"quantity": "the mean over a film of the size of ¹¹⁵In's C_Q at the nearest metal to an H on metal at charge −1 (with two electrons trapped on metals), in MHz", "methods_and_checks": ["Plane-wave PAW DFT in VASP 6.6.1, with the potentials In_d, Ga_d_GW, Zn, O and H, at 450 eV, in a periodic amorphous cell of about 72 metal atoms, made self-consistent at the one k-point (¼, ¼, ¼). Each run begins with a rough one in PBEsol, which in a charged cell gives a BRMIX warning, as it starts from neutral atoms. Every run is a single point at a structure that r²SCAN relaxed in our DFT code, in a cell that a learned potential had quenched. A defect's structure is a minimum from a search about one site. It needn't be the lowest there, nor its charge the stable one. The cell has one defect for about 100 O, and a uniform background cancels any charge. Its O are matched to the perfect film's by the least movement, which also names any vacant site, and a distance from the defect is from the nearest of that site and its H. r²SCAN and LAK are meta-GGAs, and HSE06 is a screened hybrid. A quadrupole coupling, as NMR sees it, is C_Q = eQV_zz/h, where V_zz is the largest principal value in size of the electric field gradient at the nucleus, with the atoms at rest and no spin. η is that tensor's asymmetry, from 0 to 1, and near 1 the sign of C_Q means little. Q is 2.85783 for ²H, −25.58 for ¹⁷O, 772 for ¹¹⁵In, 107 for ⁷¹Ga and 122 for ⁶⁷Zn, in mb (Pyykkö, Mol. Phys. 116, 1328, 2018), the last good to 8%. The cores are frozen, so their polarisation is left out. The atoms described are any H, any hydroxyl's O, the nearest metal to any H on metal and, where electrons are trapped, the nearby metal or pair of metals whose spheres gain most s electrons in r²SCAN. Beside an H, those must also match the metals that hold the electrons in our DFT code. If that leaves no O or no metal, the most changed one is added, which is that within 4 Å whose 1s level the defect moves most, up or down. In, Ga and Zn count as bonded to O within 2.65, 2.35 and 2.5 Å, and to H within 2.45, 2.2 and 2.25, and H to O within 1.3. Against PySCF's r²SCAN with all electrons in 11 small molecules, the gradients at In, Ga and Zn were on average 10 to 12% too small with the usual potentials, and 2 to 4% with semicore ones, which free the next s and p shells. With either they were about 4% too small at O, and 3% too large at H. In four cells of amorphous InGaZnO₄, semicore potentials raised In's by 10%, Ga's by 9% and Zn's by 4%. No value here is corrected for that. In five defects' cells with the usual potentials, a cutoff of 600 eV or four k-points moved an element's in r²SCAN by under 1% on average. No larger cell was tried, and no second code has repeated a film. Against seven measured couplings of Zn, Ga and O in crystalline oxides and hydroxides, r²SCAN's median miss was 20%, which misses our bar of 15%, LAK's 20% and HSE06's 18%. r²SCAN's were 20 to 26% too small at three Ga, 43% at the one Zn, and up to 17% too large at three O. With semicore potentials, which we tried afterwards, its median miss was 18%. We found none at In or H, or in a film. Sites with no such form, which can be most of them, give no value. Two sites that lead to one form count once, and a quantity is over those that have it in all its methods. The methods share their atoms, so they can agree on a difference that is only the sample's scatter."], "members": [{"member": "In:Ga:Zn = 2:1:0, cooled at 10 K/ps", "note": "Over 8 values, with a standard error of about 36. In 6, the form is shallow in r²SCAN, and may ionise in a larger cell. In 6, the form lies over another that a wider search found at its site. In 8, the form is of a sort that in HSE06 is almost never as stable as charge +1, except in Ga-rich films with no In. In 3, the form leaves a lasting rearrangement of the film.", "r²SCAN": 236.0, "LAK": 235.0, "HSE06": 245.0}, {"member": "In:Ga:Zn = 2:1:1, cooled at 10 K/ps", "note": "Over 10 values, with a standard error of about 33. In 7, the form is shallow in r²SCAN, and may ionise in a larger cell. In 4, the form lies over another that a wider search found at its site. In 10, the form is of a sort that in HSE06 is almost never as stable as charge +1, except in Ga-rich films with no In. In 2, the form leaves a lasting rearrangement of the film.", "r²SCAN": 290.0, "LAK": 288.0, "HSE06": 303.0}, {"member": "In:Ga:Zn = 4:2:3, cooled at 10 K/ps", "note": "Over 6 values, with a standard error of about 29. In 5, the form is shallow in r²SCAN, and may ionise in a larger cell. In 1, the form leaves a lasting rearrangement of the film. In 3, the form lies over another that a wider search found at its site. In 6, the form is of a sort that in HSE06 is almost never as stable as charge +1, except in Ga-rich films with no In.", "r²SCAN": 228.0, "LAK": 225.0, "HSE06": 236.0}, {"member": "In:Ga:Zn = 2:1:2, cooled at 10 K/ps", "note": "Over 10 values, with a standard error of about 35. In 10, the form is of a sort that in HSE06 is almost never as stable as charge +1, except in Ga-rich films with no In. In 8, the form is shallow in r²SCAN, and may ionise in a larger cell. In 2, the form leaves a lasting rearrangement of the film. In 6, the form lies over another that a wider search found at its site. In 1, the form relaxes to another structure in HSE06.", "r²SCAN": 274.0, "LAK": 272.0, "HSE06": 287.0}, {"member": "In:Ga:Zn = 2:1:3, cooled at 10 K/ps", "note": "Over 8 values, with a standard error of about 29. In 6, the form is shallow in r²SCAN, and may ionise in a larger cell. In 8, the form is of a sort that in HSE06 is almost never as stable as charge +1, except in Ga-rich films with no In. In 1, the form relaxes to another structure in HSE06. In 2, the form leaves a lasting rearrangement of the film. In 4, the form lies over another that a wider search found at its site.", "r²SCAN": 243.0, "LAK": 243.0, "HSE06": 255.0}], "agreement": {"margin": 51.0, "all methods": {"on_each_member's_sign": {"agree": 5, "disagree": 0}, "on_each_pair's_order": {"agree": 2, "disagree": 0, "too_close_to_tell": 8}}, "LAK against r²SCAN": {"on_each_member's_sign": {"agree": 5, "disagree": 0}, "on_each_pair's_order": {"agree": 2, "disagree": 0, "too_close_to_tell": 8}, "mean_difference": -1.6, "mean_absolute_difference_as_percent_of_the_mean_size": 0.6, "mean_absolute_difference_in_changes_between_members_as_percent_of_their_mean_size": null}, "HSE06 against r²SCAN": {"on_each_member's_sign": {"agree": 5, "disagree": 0}, "on_each_pair's_order": {"agree": 2, "disagree": 0, "too_close_to_tell": 8}, "mean_difference": 11.0, "mean_absolute_difference_as_percent_of_the_mean_size": 4.3, "mean_absolute_difference_in_changes_between_members_as_percent_of_their_mean_size": null}}}, {"quantity": "the mean over a film of the size of ¹⁷O's C_Q at the most changed O within 4 Å at charge +1, in MHz", "methods_and_checks": ["Plane-wave PAW DFT in VASP 6.6.1, with the potentials In_d, Ga_d_GW, Zn, O and H, at 450 eV, in a periodic amorphous cell of about 72 metal atoms, made self-consistent at the one k-point (¼, ¼, ¼). Each run begins with a rough one in PBEsol, which in a charged cell gives a BRMIX warning, as it starts from neutral atoms. Every run is a single point at a structure that r²SCAN relaxed in our DFT code, in a cell that a learned potential had quenched. A defect's structure is a minimum from a search about one site. It needn't be the lowest there, nor its charge the stable one. The cell has one defect for about 100 O, and a uniform background cancels any charge. Its O are matched to the perfect film's by the least movement, which also names any vacant site, and a distance from the defect is from the nearest of that site and its H. r²SCAN and LAK are meta-GGAs, and HSE06 is a screened hybrid. A quadrupole coupling, as NMR sees it, is C_Q = eQV_zz/h, where V_zz is the largest principal value in size of the electric field gradient at the nucleus, with the atoms at rest and no spin. η is that tensor's asymmetry, from 0 to 1, and near 1 the sign of C_Q means little. Q is 2.85783 for ²H, −25.58 for ¹⁷O, 772 for ¹¹⁵In, 107 for ⁷¹Ga and 122 for ⁶⁷Zn, in mb (Pyykkö, Mol. Phys. 116, 1328, 2018), the last good to 8%. The cores are frozen, so their polarisation is left out. The atoms described are any H, any hydroxyl's O, the nearest metal to any H on metal and, where electrons are trapped, the nearby metal or pair of metals whose spheres gain most s electrons in r²SCAN. Beside an H, those must also match the metals that hold the electrons in our DFT code. If that leaves no O or no metal, the most changed one is added, which is that within 4 Å whose 1s level the defect moves most, up or down. In, Ga and Zn count as bonded to O within 2.65, 2.35 and 2.5 Å, and to H within 2.45, 2.2 and 2.25, and H to O within 1.3. Against PySCF's r²SCAN with all electrons in 11 small molecules, the gradients at In, Ga and Zn were on average 10 to 12% too small with the usual potentials, and 2 to 4% with semicore ones, which free the next s and p shells. With either they were about 4% too small at O, and 3% too large at H. In four cells of amorphous InGaZnO₄, semicore potentials raised In's by 10%, Ga's by 9% and Zn's by 4%. No value here is corrected for that. In five defects' cells with the usual potentials, a cutoff of 600 eV or four k-points moved an element's in r²SCAN by under 1% on average. No larger cell was tried, and no second code has repeated a film. Against seven measured couplings of Zn, Ga and O in crystalline oxides and hydroxides, r²SCAN's median miss was 20%, which misses our bar of 15%, LAK's 20% and HSE06's 18%. r²SCAN's were 20 to 26% too small at three Ga, 43% at the one Zn, and up to 17% too large at three O. With semicore potentials, which we tried afterwards, its median miss was 18%. We found none at In or H, or in a film. Sites with no such form, which can be most of them, give no value. Two sites that lead to one form count once, and a quantity is over those that have it in all its methods. The methods share their atoms, so they can agree on a difference that is only the sample's scatter."], "members": [{"member": "In:Ga:Zn = 2:1:0, cooled at 10 K/ps", "note": "Over 24 values, with a standard error of about 0.28. In 6, the form leaves a lasting rearrangement of the film. In 1, the form relaxes to another structure in HSE06.", "r²SCAN": 3.67, "LAK": 3.45, "HSE06": 3.81}, {"member": "In:Ga:Zn = 2:1:1, cooled at 10 K/ps", "note": "Over 24 values, with a standard error of about 0.28. In 4, the form leaves a lasting rearrangement of the film.", "r²SCAN": 3.02, "LAK": 2.85, "HSE06": 3.15}, {"member": "In:Ga:Zn = 4:2:3, cooled at 10 K/ps", "note": "Over 18 values, with a standard error of about 0.35. In 2, the form leaves a lasting rearrangement of the film.", "r²SCAN": 3.42, "LAK": 3.22, "HSE06": 3.57}, {"member": "In:Ga:Zn = 2:1:2, cooled at 10 K/ps", "note": "Over 21 values, with a standard error of about 0.27. In 4, the form leaves a lasting rearrangement of the film. In 1, the form lies over another that a wider search found at its site.", "r²SCAN": 3.41, "LAK": 3.21, "HSE06": 3.56}, {"member": "In:Ga:Zn = 2:1:3, cooled at 10 K/ps", "note": "Over 21 values, with a standard error of about 0.29. In 2, the form leaves a lasting rearrangement of the film.", "r²SCAN": 2.79, "LAK": 2.62, "HSE06": 2.93}], "agreement": {"margin": 0.5, "all methods": {"on_each_member's_sign": {"agree": 5, "disagree": 0}, "on_each_pair's_order": {"agree": 4, "disagree": 0, "too_close_to_tell": 6}}, "LAK against r²SCAN": {"on_each_member's_sign": {"agree": 5, "disagree": 0}, "on_each_pair's_order": {"agree": 4, "disagree": 0, "too_close_to_tell": 6}, "mean_difference": -0.192, "mean_absolute_difference_as_percent_of_the_mean_size": 5.9, "mean_absolute_difference_in_changes_between_members_as_percent_of_their_mean_size": null}, "HSE06 against r²SCAN": {"on_each_member's_sign": {"agree": 5, "disagree": 0}, "on_each_pair's_order": {"agree": 4, "disagree": 0, "too_close_to_tell": 6}, "mean_difference": 0.142, "mean_absolute_difference_as_percent_of_the_mean_size": 4.4, "mean_absolute_difference_in_changes_between_members_as_percent_of_their_mean_size": null}}}, {"quantity": "the mean over a film of the size of ¹⁷O's C_Q at the most changed O within 4 Å at charge −1 (with two electrons trapped on metals), in MHz", "methods_and_checks": ["Plane-wave PAW DFT in VASP 6.6.1, with the potentials In_d, Ga_d_GW, Zn, O and H, at 450 eV, in a periodic amorphous cell of about 72 metal atoms, made self-consistent at the one k-point (¼, ¼, ¼). Each run begins with a rough one in PBEsol, which in a charged cell gives a BRMIX warning, as it starts from neutral atoms. Every run is a single point at a structure that r²SCAN relaxed in our DFT code, in a cell that a learned potential had quenched. A defect's structure is a minimum from a search about one site. It needn't be the lowest there, nor its charge the stable one. The cell has one defect for about 100 O, and a uniform background cancels any charge. Its O are matched to the perfect film's by the least movement, which also names any vacant site, and a distance from the defect is from the nearest of that site and its H. r²SCAN and LAK are meta-GGAs, and HSE06 is a screened hybrid. A quadrupole coupling, as NMR sees it, is C_Q = eQV_zz/h, where V_zz is the largest principal value in size of the electric field gradient at the nucleus, with the atoms at rest and no spin. η is that tensor's asymmetry, from 0 to 1, and near 1 the sign of C_Q means little. Q is 2.85783 for ²H, −25.58 for ¹⁷O, 772 for ¹¹⁵In, 107 for ⁷¹Ga and 122 for ⁶⁷Zn, in mb (Pyykkö, Mol. Phys. 116, 1328, 2018), the last good to 8%. The cores are frozen, so their polarisation is left out. The atoms described are any H, any hydroxyl's O, the nearest metal to any H on metal and, where electrons are trapped, the nearby metal or pair of metals whose spheres gain most s electrons in r²SCAN. Beside an H, those must also match the metals that hold the electrons in our DFT code. If that leaves no O or no metal, the most changed one is added, which is that within 4 Å whose 1s level the defect moves most, up or down. In, Ga and Zn count as bonded to O within 2.65, 2.35 and 2.5 Å, and to H within 2.45, 2.2 and 2.25, and H to O within 1.3. Against PySCF's r²SCAN with all electrons in 11 small molecules, the gradients at In, Ga and Zn were on average 10 to 12% too small with the usual potentials, and 2 to 4% with semicore ones, which free the next s and p shells. With either they were about 4% too small at O, and 3% too large at H. In four cells of amorphous InGaZnO₄, semicore potentials raised In's by 10%, Ga's by 9% and Zn's by 4%. No value here is corrected for that. In five defects' cells with the usual potentials, a cutoff of 600 eV or four k-points moved an element's in r²SCAN by under 1% on average. No larger cell was tried, and no second code has repeated a film. Against seven measured couplings of Zn, Ga and O in crystalline oxides and hydroxides, r²SCAN's median miss was 20%, which misses our bar of 15%, LAK's 20% and HSE06's 18%. r²SCAN's were 20 to 26% too small at three Ga, 43% at the one Zn, and up to 17% too large at three O. With semicore potentials, which we tried afterwards, its median miss was 18%. We found none at In or H, or in a film. Sites with no such form, which can be most of them, give no value. Two sites that lead to one form count once, and a quantity is over those that have it in all its methods. The methods share their atoms, so they can agree on a difference that is only the sample's scatter."], "members": [{"member": "In:Ga:Zn = 2:1:0, cooled at 10 K/ps", "note": "Over 23 values, with a standard error of about 0.26. In 15, the form lies over another that a wider search found at its site. In 23, the form is of a sort that in HSE06 is almost never as stable as charge +1, except in Ga-rich films with no In. In 16, the form is shallow in r²SCAN, and may ionise in a larger cell. In 2, the form relaxes to another structure in HSE06. In 7, the form leaves a lasting rearrangement of the film.", "r²SCAN": 3.94, "LAK": 3.7, "HSE06": 4.12}, {"member": "In:Ga:Zn = 2:1:1, cooled at 10 K/ps", "note": "Over 34 values, with a standard error of about 0.22. In 26, the form is shallow in r²SCAN, and may ionise in a larger cell. In 21, the form lies over another that a wider search found at its site. In 34, the form is of a sort that in HSE06 is almost never as stable as charge +1, except in Ga-rich films with no In. In 6, the form leaves a lasting rearrangement of the film. In 3, the form relaxes to another structure in HSE06.", "r²SCAN": 4.0, "LAK": 3.76, "HSE06": 4.17}, {"member": "In:Ga:Zn = 4:2:3, cooled at 10 K/ps", "note": "Over 23 values, with a standard error of about 0.26. In 23, the form is of a sort that in HSE06 is almost never as stable as charge +1, except in Ga-rich films with no In. In 14, the form lies over another that a wider search found at its site. In 16, the form is shallow in r²SCAN, and may ionise in a larger cell. In 2, the form leaves a lasting rearrangement of the film.", "r²SCAN": 3.92, "LAK": 3.65, "HSE06": 4.09}, {"member": "In:Ga:Zn = 2:1:2, cooled at 10 K/ps", "note": "Over 25 values, with a standard error of about 0.23. In 25, the form is of a sort that in HSE06 is almost never as stable as charge +1, except in Ga-rich films with no In. In 18, the form is shallow in r²SCAN, and may ionise in a larger cell. In 5, the form leaves a lasting rearrangement of the film. In 12, the form lies over another that a wider search found at its site. In 1, the form relaxes to another structure in HSE06.", "r²SCAN": 3.49, "LAK": 3.28, "HSE06": 3.65}, {"member": "In:Ga:Zn = 2:1:3, cooled at 10 K/ps", "note": "Over 25 values, with a standard error of about 0.25. In 7, the form leaves a lasting rearrangement of the film. In 11, the form lies over another that a wider search found at its site. In 25, the form is of a sort that in HSE06 is almost never as stable as charge +1, except in Ga-rich films with no In. In 19, the form is shallow in r²SCAN, and may ionise in a larger cell. In 3, the form relaxes to another structure in HSE06.", "r²SCAN": 3.39, "LAK": 3.17, "HSE06": 3.54}], "agreement": {"margin": 0.37, "all methods": {"on_each_member's_sign": {"agree": 5, "disagree": 0}, "on_each_pair's_order": {"agree": 5, "disagree": 0, "too_close_to_tell": 5}}, "LAK against r²SCAN": {"on_each_member's_sign": {"agree": 5, "disagree": 0}, "on_each_pair's_order": {"agree": 5, "disagree": 0, "too_close_to_tell": 5}, "mean_difference": -0.236, "mean_absolute_difference_as_percent_of_the_mean_size": 6.3, "mean_absolute_difference_in_changes_between_members_as_percent_of_their_mean_size": null}, "HSE06 against r²SCAN": {"on_each_member's_sign": {"agree": 5, "disagree": 0}, "on_each_pair's_order": {"agree": 6, "disagree": 0, "too_close_to_tell": 4}, "mean_difference": 0.166, "mean_absolute_difference_as_percent_of_the_mean_size": 4.4, "mean_absolute_difference_in_changes_between_members_as_percent_of_their_mean_size": null}}}, {"quantity": "the mean over a film of the size of ⁷¹Ga's C_Q at a metal with a share of the trapped electrons at charge −1 (with two electrons trapped on metals), in MHz", "methods_and_checks": ["Plane-wave PAW DFT in VASP 6.6.1, with the potentials In_d, Ga_d_GW, Zn, O and H, at 450 eV, in a periodic amorphous cell of about 72 metal atoms, made self-consistent at the one k-point (¼, ¼, ¼). Each run begins with a rough one in PBEsol, which in a charged cell gives a BRMIX warning, as it starts from neutral atoms. Every run is a single point at a structure that r²SCAN relaxed in our DFT code, in a cell that a learned potential had quenched. A defect's structure is a minimum from a search about one site. It needn't be the lowest there, nor its charge the stable one. The cell has one defect for about 100 O, and a uniform background cancels any charge. Its O are matched to the perfect film's by the least movement, which also names any vacant site, and a distance from the defect is from the nearest of that site and its H. r²SCAN and LAK are meta-GGAs, and HSE06 is a screened hybrid. A quadrupole coupling, as NMR sees it, is C_Q = eQV_zz/h, where V_zz is the largest principal value in size of the electric field gradient at the nucleus, with the atoms at rest and no spin. η is that tensor's asymmetry, from 0 to 1, and near 1 the sign of C_Q means little. Q is 2.85783 for ²H, −25.58 for ¹⁷O, 772 for ¹¹⁵In, 107 for ⁷¹Ga and 122 for ⁶⁷Zn, in mb (Pyykkö, Mol. Phys. 116, 1328, 2018), the last good to 8%. The cores are frozen, so their polarisation is left out. The atoms described are any H, any hydroxyl's O, the nearest metal to any H on metal and, where electrons are trapped, the nearby metal or pair of metals whose spheres gain most s electrons in r²SCAN. Beside an H, those must also match the metals that hold the electrons in our DFT code. If that leaves no O or no metal, the most changed one is added, which is that within 4 Å whose 1s level the defect moves most, up or down. In, Ga and Zn count as bonded to O within 2.65, 2.35 and 2.5 Å, and to H within 2.45, 2.2 and 2.25, and H to O within 1.3. Against PySCF's r²SCAN with all electrons in 11 small molecules, the gradients at In, Ga and Zn were on average 10 to 12% too small with the usual potentials, and 2 to 4% with semicore ones, which free the next s and p shells. With either they were about 4% too small at O, and 3% too large at H. In four cells of amorphous InGaZnO₄, semicore potentials raised In's by 10%, Ga's by 9% and Zn's by 4%. No value here is corrected for that. In five defects' cells with the usual potentials, a cutoff of 600 eV or four k-points moved an element's in r²SCAN by under 1% on average. No larger cell was tried, and no second code has repeated a film. Against seven measured couplings of Zn, Ga and O in crystalline oxides and hydroxides, r²SCAN's median miss was 20%, which misses our bar of 15%, LAK's 20% and HSE06's 18%. r²SCAN's were 20 to 26% too small at three Ga, 43% at the one Zn, and up to 17% too large at three O. With semicore potentials, which we tried afterwards, its median miss was 18%. We found none at In or H, or in a film. Sites with no such form, which can be most of them, give no value. Two sites that lead to one form count once, and a quantity is over those that have it in all its methods. The methods share their atoms, so they can agree on a difference that is only the sample's scatter."], "members": [{"member": "In:Ga:Zn = 2:1:0, cooled at 10 K/ps", "note": "Over 16 values, with a standard error of about 1.4. In 12, the form is shallow in r²SCAN, and may ionise in a larger cell. In 13, the form lies over another that a wider search found at its site. In 16, the form is of a sort that in HSE06 is almost never as stable as charge +1, except in Ga-rich films with no In. In 4, the form leaves a lasting rearrangement of the film. In 1, the form relaxes to another structure in HSE06.", "r²SCAN": 17.4, "LAK": 18.6, "HSE06": 18.1}, {"member": "In:Ga:Zn = 2:1:1, cooled at 10 K/ps", "note": "Over 21 values, with a standard error of about 1.4. In 12, the form lies over another that a wider search found at its site. In 21, the form is of a sort that in HSE06 is almost never as stable as charge +1, except in Ga-rich films with no In. In 13, the form is shallow in r²SCAN, and may ionise in a larger cell. In 2, the form relaxes to another structure in HSE06. In 3, the form leaves a lasting rearrangement of the film.", "r²SCAN": 21.1, "LAK": 22.1, "HSE06": 22.0}, {"member": "In:Ga:Zn = 4:2:3, cooled at 10 K/ps", "note": "Over 5 values, with a standard error of about 3.5. In 4, the form is shallow in r²SCAN, and may ionise in a larger cell. In 2, the form leaves a lasting rearrangement of the film. In 4, the form lies over another that a wider search found at its site. In 5, the form is of a sort that in HSE06 is almost never as stable as charge +1, except in Ga-rich films with no In.", "r²SCAN": 22.5, "LAK": 23.7, "HSE06": 23.5}, {"member": "In:Ga:Zn = 2:1:2, cooled at 10 K/ps", "note": "Over 8 values, with a standard error of about 1.6. In 8, the form is of a sort that in HSE06 is almost never as stable as charge +1, except in Ga-rich films with no In. In 7, the form is shallow in r²SCAN, and may ionise in a larger cell. In 2, the form leaves a lasting rearrangement of the film. In 5, the form lies over another that a wider search found at its site. In 1, the form relaxes to another structure in HSE06.", "r²SCAN": 24.0, "LAK": 25.5, "HSE06": 25.1}, {"member": "In:Ga:Zn = 2:1:3, cooled at 10 K/ps", "note": "Over 6 values, with a standard error of about 1.8. In 1, the form leaves a lasting rearrangement of the film. In 5, the form lies over another that a wider search found at its site. In 6, the form is of a sort that in HSE06 is almost never as stable as charge +1, except in Ga-rich films with no In. In 4, the form is shallow in r²SCAN, and may ionise in a larger cell.", "r²SCAN": 18.7, "LAK": 19.4, "HSE06": 19.4}], "agreement": {"margin": 4.9, "all methods": {"on_each_member's_sign": {"agree": 5, "disagree": 0}, "on_each_pair's_order": {"agree": 3, "disagree": 0, "too_close_to_tell": 7}}, "LAK against r²SCAN": {"on_each_member's_sign": {"agree": 5, "disagree": 0}, "on_each_pair's_order": {"agree": 3, "disagree": 0, "too_close_to_tell": 7}, "mean_difference": 1.12, "mean_absolute_difference_as_percent_of_the_mean_size": 5.4, "mean_absolute_difference_in_changes_between_members_as_percent_of_their_mean_size": null}, "HSE06 against r²SCAN": {"on_each_member's_sign": {"agree": 5, "disagree": 0}, "on_each_pair's_order": {"agree": 3, "disagree": 0, "too_close_to_tell": 7}, "mean_difference": 0.88, "mean_absolute_difference_as_percent_of_the_mean_size": 4.2, "mean_absolute_difference_in_changes_between_members_as_percent_of_their_mean_size": null}}}, {"quantity": "the mean over a film of the size of ⁷¹Ga's C_Q at the nearest metal to an H on metal at charge +1, in MHz", "methods_and_checks": ["Plane-wave PAW DFT in VASP 6.6.1, with the potentials In_d, Ga_d_GW, Zn, O and H, at 450 eV, in a periodic amorphous cell of about 72 metal atoms, made self-consistent at the one k-point (¼, ¼, ¼). Each run begins with a rough one in PBEsol, which in a charged cell gives a BRMIX warning, as it starts from neutral atoms. Every run is a single point at a structure that r²SCAN relaxed in our DFT code, in a cell that a learned potential had quenched. A defect's structure is a minimum from a search about one site. It needn't be the lowest there, nor its charge the stable one. The cell has one defect for about 100 O, and a uniform background cancels any charge. Its O are matched to the perfect film's by the least movement, which also names any vacant site, and a distance from the defect is from the nearest of that site and its H. r²SCAN and LAK are meta-GGAs, and HSE06 is a screened hybrid. A quadrupole coupling, as NMR sees it, is C_Q = eQV_zz/h, where V_zz is the largest principal value in size of the electric field gradient at the nucleus, with the atoms at rest and no spin. η is that tensor's asymmetry, from 0 to 1, and near 1 the sign of C_Q means little. Q is 2.85783 for ²H, −25.58 for ¹⁷O, 772 for ¹¹⁵In, 107 for ⁷¹Ga and 122 for ⁶⁷Zn, in mb (Pyykkö, Mol. Phys. 116, 1328, 2018), the last good to 8%. The cores are frozen, so their polarisation is left out. The atoms described are any H, any hydroxyl's O, the nearest metal to any H on metal and, where electrons are trapped, the nearby metal or pair of metals whose spheres gain most s electrons in r²SCAN. Beside an H, those must also match the metals that hold the electrons in our DFT code. If that leaves no O or no metal, the most changed one is added, which is that within 4 Å whose 1s level the defect moves most, up or down. In, Ga and Zn count as bonded to O within 2.65, 2.35 and 2.5 Å, and to H within 2.45, 2.2 and 2.25, and H to O within 1.3. Against PySCF's r²SCAN with all electrons in 11 small molecules, the gradients at In, Ga and Zn were on average 10 to 12% too small with the usual potentials, and 2 to 4% with semicore ones, which free the next s and p shells. With either they were about 4% too small at O, and 3% too large at H. In four cells of amorphous InGaZnO₄, semicore potentials raised In's by 10%, Ga's by 9% and Zn's by 4%. No value here is corrected for that. In five defects' cells with the usual potentials, a cutoff of 600 eV or four k-points moved an element's in r²SCAN by under 1% on average. No larger cell was tried, and no second code has repeated a film. Against seven measured couplings of Zn, Ga and O in crystalline oxides and hydroxides, r²SCAN's median miss was 20%, which misses our bar of 15%, LAK's 20% and HSE06's 18%. r²SCAN's were 20 to 26% too small at three Ga, 43% at the one Zn, and up to 17% too large at three O. With semicore potentials, which we tried afterwards, its median miss was 18%. We found none at In or H, or in a film. Sites with no such form, which can be most of them, give no value. Two sites that lead to one form count once, and a quantity is over those that have it in all its methods. The methods share their atoms, so they can agree on a difference that is only the sample's scatter."], "members": [{"member": "In:Ga:Zn = 2:1:0, cooled at 10 K/ps", "note": "Over 14 values, with a standard error of about 1.7. In 4, the form leaves a lasting rearrangement of the film. In 1, the form relaxes to another structure in HSE06.", "r²SCAN": 15.7, "LAK": 15.7, "HSE06": 16.2}, {"member": "In:Ga:Zn = 2:1:1, cooled at 10 K/ps", "note": "Over 8 values, with a standard error of about 2.3.", "r²SCAN": 18.5, "LAK": 18.6, "HSE06": 19.3}, {"member": "In:Ga:Zn = 4:2:3, cooled at 10 K/ps", "note": "Over 7 values, with a standard error of about 2.4. In 1, the form leaves a lasting rearrangement of the film.", "r²SCAN": 20.7, "LAK": 20.8, "HSE06": 21.5}, {"member": "In:Ga:Zn = 2:1:2, cooled at 10 K/ps", "note": "Over 9 values, with a standard error of about 2.3. In 1, the form leaves a lasting rearrangement of the film.", "r²SCAN": 15.3, "LAK": 15.3, "HSE06": 15.8}, {"member": "In:Ga:Zn = 2:1:3, cooled at 10 K/ps", "note": "Over 4 values, with a standard error of about 3.9.", "r²SCAN": 17.1, "LAK": 17.2, "HSE06": 17.8}], "agreement": {"margin": 5.6, "all methods": {"on_each_member's_sign": {"agree": 5, "disagree": 0}, "on_each_pair's_order": {"agree": 0, "disagree": 0, "too_close_to_tell": 10}}, "LAK against r²SCAN": {"on_each_member's_sign": {"agree": 5, "disagree": 0}, "on_each_pair's_order": {"agree": 0, "disagree": 0, "too_close_to_tell": 10}, "mean_difference": 0.06, "mean_absolute_difference_as_percent_of_the_mean_size": 0.3, "mean_absolute_difference_in_changes_between_members_as_percent_of_their_mean_size": null}, "HSE06 against r²SCAN": {"on_each_member's_sign": {"agree": 5, "disagree": 0}, "on_each_pair's_order": {"agree": 0, "disagree": 0, "too_close_to_tell": 10}, "mean_difference": 0.66, "mean_absolute_difference_as_percent_of_the_mean_size": 3.8, "mean_absolute_difference_in_changes_between_members_as_percent_of_their_mean_size": null}}}, {"quantity": "the mean over a film of the size of ⁷¹Ga's C_Q at the nearest metal to an H on metal at charge −1 (with two electrons trapped on metals), in MHz", "methods_and_checks": ["Plane-wave PAW DFT in VASP 6.6.1, with the potentials In_d, Ga_d_GW, Zn, O and H, at 450 eV, in a periodic amorphous cell of about 72 metal atoms, made self-consistent at the one k-point (¼, ¼, ¼). Each run begins with a rough one in PBEsol, which in a charged cell gives a BRMIX warning, as it starts from neutral atoms. Every run is a single point at a structure that r²SCAN relaxed in our DFT code, in a cell that a learned potential had quenched. A defect's structure is a minimum from a search about one site. It needn't be the lowest there, nor its charge the stable one. The cell has one defect for about 100 O, and a uniform background cancels any charge. Its O are matched to the perfect film's by the least movement, which also names any vacant site, and a distance from the defect is from the nearest of that site and its H. r²SCAN and LAK are meta-GGAs, and HSE06 is a screened hybrid. A quadrupole coupling, as NMR sees it, is C_Q = eQV_zz/h, where V_zz is the largest principal value in size of the electric field gradient at the nucleus, with the atoms at rest and no spin. η is that tensor's asymmetry, from 0 to 1, and near 1 the sign of C_Q means little. Q is 2.85783 for ²H, −25.58 for ¹⁷O, 772 for ¹¹⁵In, 107 for ⁷¹Ga and 122 for ⁶⁷Zn, in mb (Pyykkö, Mol. Phys. 116, 1328, 2018), the last good to 8%. The cores are frozen, so their polarisation is left out. The atoms described are any H, any hydroxyl's O, the nearest metal to any H on metal and, where electrons are trapped, the nearby metal or pair of metals whose spheres gain most s electrons in r²SCAN. Beside an H, those must also match the metals that hold the electrons in our DFT code. If that leaves no O or no metal, the most changed one is added, which is that within 4 Å whose 1s level the defect moves most, up or down. In, Ga and Zn count as bonded to O within 2.65, 2.35 and 2.5 Å, and to H within 2.45, 2.2 and 2.25, and H to O within 1.3. Against PySCF's r²SCAN with all electrons in 11 small molecules, the gradients at In, Ga and Zn were on average 10 to 12% too small with the usual potentials, and 2 to 4% with semicore ones, which free the next s and p shells. With either they were about 4% too small at O, and 3% too large at H. In four cells of amorphous InGaZnO₄, semicore potentials raised In's by 10%, Ga's by 9% and Zn's by 4%. No value here is corrected for that. In five defects' cells with the usual potentials, a cutoff of 600 eV or four k-points moved an element's in r²SCAN by under 1% on average. No larger cell was tried, and no second code has repeated a film. Against seven measured couplings of Zn, Ga and O in crystalline oxides and hydroxides, r²SCAN's median miss was 20%, which misses our bar of 15%, LAK's 20% and HSE06's 18%. r²SCAN's were 20 to 26% too small at three Ga, 43% at the one Zn, and up to 17% too large at three O. With semicore potentials, which we tried afterwards, its median miss was 18%. We found none at In or H, or in a film. Sites with no such form, which can be most of them, give no value. Two sites that lead to one form count once, and a quantity is over those that have it in all its methods. The methods share their atoms, so they can agree on a difference that is only the sample's scatter."], "members": [{"member": "In:Ga:Zn = 2:1:0, cooled at 10 K/ps", "note": "Over 15 values, with a standard error of about 2.3. In 9, the form lies over another that a wider search found at its site. In 15, the form is of a sort that in HSE06 is almost never as stable as charge +1, except in Ga-rich films with no In. In 10, the form is shallow in r²SCAN, and may ionise in a larger cell. In 2, the form relaxes to another structure in HSE06. In 4, the form leaves a lasting rearrangement of the film.", "r²SCAN": 15.7, "LAK": 15.7, "HSE06": 16.1}, {"member": "In:Ga:Zn = 2:1:1, cooled at 10 K/ps", "note": "Over 10 values, with a standard error of about 1.7. In 9, the form is shallow in r²SCAN, and may ionise in a larger cell. In 2, the form leaves a lasting rearrangement of the film. In 8, the form lies over another that a wider search found at its site. In 10, the form is of a sort that in HSE06 is almost never as stable as charge +1, except in Ga-rich films with no In. In 3, the form relaxes to another structure in HSE06.", "r²SCAN": 20.5, "LAK": 20.6, "HSE06": 21.4}, {"member": "In:Ga:Zn = 4:2:3, cooled at 10 K/ps", "note": "Over 8 values, with a standard error of about 2.0. In 8, the form is of a sort that in HSE06 is almost never as stable as charge +1, except in Ga-rich films with no In. In 5, the form lies over another that a wider search found at its site. In 4, the form is shallow in r²SCAN, and may ionise in a larger cell. In 1, the form leaves a lasting rearrangement of the film.", "r²SCAN": 22.4, "LAK": 22.5, "HSE06": 23.0}, {"member": "In:Ga:Zn = 2:1:2, cooled at 10 K/ps", "note": "Over 7 values, with a standard error of about 1.8. In 7, the form is shallow in r²SCAN, and may ionise in a larger cell. In 3, the form leaves a lasting rearrangement of the film. In 3, the form lies over another that a wider search found at its site. In 7, the form is of a sort that in HSE06 is almost never as stable as charge +1, except in Ga-rich films with no In.", "r²SCAN": 19.6, "LAK": 19.7, "HSE06": 20.3}, {"member": "In:Ga:Zn = 2:1:3, cooled at 10 K/ps", "note": "Over 4 values, with a standard error of about 2.7. In 3, the form is shallow in r²SCAN, and may ionise in a larger cell. In 2, the form lies over another that a wider search found at its site. In 4, the form is of a sort that in HSE06 is almost never as stable as charge +1, except in Ga-rich films with no In. In 2, the form leaves a lasting rearrangement of the film. In 1, the form relaxes to another structure in HSE06.", "r²SCAN": 17.9, "LAK": 18.0, "HSE06": 18.3}], "agreement": {"margin": 3.8, "all methods": {"on_each_member's_sign": {"agree": 5, "disagree": 0}, "on_each_pair's_order": {"agree": 4, "disagree": 0, "too_close_to_tell": 6}}, "LAK against r²SCAN": {"on_each_member's_sign": {"agree": 5, "disagree": 0}, "on_each_pair's_order": {"agree": 4, "disagree": 0, "too_close_to_tell": 6}, "mean_difference": 0.08, "mean_absolute_difference_as_percent_of_the_mean_size": 0.4, "mean_absolute_difference_in_changes_between_members_as_percent_of_their_mean_size": null}, "HSE06 against r²SCAN": {"on_each_member's_sign": {"agree": 5, "disagree": 0}, "on_each_pair's_order": {"agree": 4, "disagree": 0, "too_close_to_tell": 6}, "mean_difference": 0.6, "mean_absolute_difference_as_percent_of_the_mean_size": 3.1, "mean_absolute_difference_in_changes_between_members_as_percent_of_their_mean_size": null}}}, {"quantity": "the mean over a film of the size of ⁶⁷Zn's C_Q at a metal with a share of the trapped electrons at charge −1 (with two electrons trapped on metals), in MHz", "methods_and_checks": ["Plane-wave PAW DFT in VASP 6.6.1, with the potentials In_d, Ga_d_GW, Zn, O and H, at 450 eV, in a periodic amorphous cell of about 72 metal atoms, made self-consistent at the one k-point (¼, ¼, ¼). Each run begins with a rough one in PBEsol, which in a charged cell gives a BRMIX warning, as it starts from neutral atoms. Every run is a single point at a structure that r²SCAN relaxed in our DFT code, in a cell that a learned potential had quenched. A defect's structure is a minimum from a search about one site. It needn't be the lowest there, nor its charge the stable one. The cell has one defect for about 100 O, and a uniform background cancels any charge. Its O are matched to the perfect film's by the least movement, which also names any vacant site, and a distance from the defect is from the nearest of that site and its H. r²SCAN and LAK are meta-GGAs, and HSE06 is a screened hybrid. A quadrupole coupling, as NMR sees it, is C_Q = eQV_zz/h, where V_zz is the largest principal value in size of the electric field gradient at the nucleus, with the atoms at rest and no spin. η is that tensor's asymmetry, from 0 to 1, and near 1 the sign of C_Q means little. Q is 2.85783 for ²H, −25.58 for ¹⁷O, 772 for ¹¹⁵In, 107 for ⁷¹Ga and 122 for ⁶⁷Zn, in mb (Pyykkö, Mol. Phys. 116, 1328, 2018), the last good to 8%. The cores are frozen, so their polarisation is left out. The atoms described are any H, any hydroxyl's O, the nearest metal to any H on metal and, where electrons are trapped, the nearby metal or pair of metals whose spheres gain most s electrons in r²SCAN. Beside an H, those must also match the metals that hold the electrons in our DFT code. If that leaves no O or no metal, the most changed one is added, which is that within 4 Å whose 1s level the defect moves most, up or down. In, Ga and Zn count as bonded to O within 2.65, 2.35 and 2.5 Å, and to H within 2.45, 2.2 and 2.25, and H to O within 1.3. Against PySCF's r²SCAN with all electrons in 11 small molecules, the gradients at In, Ga and Zn were on average 10 to 12% too small with the usual potentials, and 2 to 4% with semicore ones, which free the next s and p shells. With either they were about 4% too small at O, and 3% too large at H. In four cells of amorphous InGaZnO₄, semicore potentials raised In's by 10%, Ga's by 9% and Zn's by 4%. No value here is corrected for that. In five defects' cells with the usual potentials, a cutoff of 600 eV or four k-points moved an element's in r²SCAN by under 1% on average. No larger cell was tried, and no second code has repeated a film. Against seven measured couplings of Zn, Ga and O in crystalline oxides and hydroxides, r²SCAN's median miss was 20%, which misses our bar of 15%, LAK's 20% and HSE06's 18%. r²SCAN's were 20 to 26% too small at three Ga, 43% at the one Zn, and up to 17% too large at three O. With semicore potentials, which we tried afterwards, its median miss was 18%. We found none at In or H, or in a film. Sites with no such form, which can be most of them, give no value. Two sites that lead to one form count once, and a quantity is over those that have it in all its methods. The methods share their atoms, so they can agree on a difference that is only the sample's scatter."], "members": [{"member": "In:Ga:Zn = 2:1:1, cooled at 10 K/ps", "note": "Over 5 values, with a standard error of about 4.3. In 4, the form is shallow in r²SCAN, and may ionise in a larger cell. In 2, the form leaves a lasting rearrangement of the film. In 4, the form lies over another that a wider search found at its site. In 5, the form is of a sort that in HSE06 is almost never as stable as charge +1, except in Ga-rich films with no In. In 1, the form relaxes to another structure in HSE06.", "r²SCAN": 26.5, "LAK": 27.3, "HSE06": 27.6}, {"member": "In:Ga:Zn = 4:2:3, cooled at 10 K/ps", "note": "Over 5 values, with a standard error of about 2.7. In 5, the form is of a sort that in HSE06 is almost never as stable as charge +1, except in Ga-rich films with no In. In 4, the form is shallow in r²SCAN, and may ionise in a larger cell. In 4, the form lies over another that a wider search found at its site.", "r²SCAN": 16.1, "LAK": 16.4, "HSE06": 16.8}, {"member": "In:Ga:Zn = 2:1:2, cooled at 10 K/ps", "note": "Over 5 values, with a standard error of about 4.2. In 4, the form is shallow in r²SCAN, and may ionise in a larger cell. In 2, the form leaves a lasting rearrangement of the film. In 5, the form is of a sort that in HSE06 is almost never as stable as charge +1, except in Ga-rich films with no In. In 1, the form lies over another that a wider search found at its site.", "r²SCAN": 25.1, "LAK": 25.8, "HSE06": 26.0}, {"member": "In:Ga:Zn = 2:1:3, cooled at 10 K/ps", "note": "Over 9 values, with a standard error of about 3.0. In 8, the form is shallow in r²SCAN, and may ionise in a larger cell. In 6, the form lies over another that a wider search found at its site. In 9, the form is of a sort that in HSE06 is almost never as stable as charge +1, except in Ga-rich films with no In. In 1, the form relaxes to another structure in HSE06. In 2, the form leaves a lasting rearrangement of the film.", "r²SCAN": 21.7, "LAK": 22.5, "HSE06": 22.8}], "agreement": {"margin": 6.1, "all methods": {"on_each_member's_sign": {"agree": 4, "disagree": 0}, "on_each_pair's_order": {"agree": 2, "disagree": 0, "too_close_to_tell": 4}}, "LAK against r²SCAN": {"on_each_member's_sign": {"agree": 4, "disagree": 0}, "on_each_pair's_order": {"agree": 2, "disagree": 0, "too_close_to_tell": 4}, "mean_difference": 0.65, "mean_absolute_difference_as_percent_of_the_mean_size": 2.9, "mean_absolute_difference_in_changes_between_members_as_percent_of_their_mean_size": null}, "HSE06 against r²SCAN": {"on_each_member's_sign": {"agree": 4, "disagree": 0}, "on_each_pair's_order": {"agree": 2, "disagree": 0, "too_close_to_tell": 4}, "mean_difference": 0.95, "mean_absolute_difference_as_percent_of_the_mean_size": 4.3, "mean_absolute_difference_in_changes_between_members_as_percent_of_their_mean_size": null}}}, {"quantity": "the mean over a film of the size of ⁶⁷Zn's C_Q at the nearest metal to an H on metal at charge +1, in MHz", "methods_and_checks": ["Plane-wave PAW DFT in VASP 6.6.1, with the potentials In_d, Ga_d_GW, Zn, O and H, at 450 eV, in a periodic amorphous cell of about 72 metal atoms, made self-consistent at the one k-point (¼, ¼, ¼). Each run begins with a rough one in PBEsol, which in a charged cell gives a BRMIX warning, as it starts from neutral atoms. Every run is a single point at a structure that r²SCAN relaxed in our DFT code, in a cell that a learned potential had quenched. A defect's structure is a minimum from a search about one site. It needn't be the lowest there, nor its charge the stable one. The cell has one defect for about 100 O, and a uniform background cancels any charge. Its O are matched to the perfect film's by the least movement, which also names any vacant site, and a distance from the defect is from the nearest of that site and its H. r²SCAN and LAK are meta-GGAs, and HSE06 is a screened hybrid. A quadrupole coupling, as NMR sees it, is C_Q = eQV_zz/h, where V_zz is the largest principal value in size of the electric field gradient at the nucleus, with the atoms at rest and no spin. η is that tensor's asymmetry, from 0 to 1, and near 1 the sign of C_Q means little. Q is 2.85783 for ²H, −25.58 for ¹⁷O, 772 for ¹¹⁵In, 107 for ⁷¹Ga and 122 for ⁶⁷Zn, in mb (Pyykkö, Mol. Phys. 116, 1328, 2018), the last good to 8%. The cores are frozen, so their polarisation is left out. The atoms described are any H, any hydroxyl's O, the nearest metal to any H on metal and, where electrons are trapped, the nearby metal or pair of metals whose spheres gain most s electrons in r²SCAN. Beside an H, those must also match the metals that hold the electrons in our DFT code. If that leaves no O or no metal, the most changed one is added, which is that within 4 Å whose 1s level the defect moves most, up or down. In, Ga and Zn count as bonded to O within 2.65, 2.35 and 2.5 Å, and to H within 2.45, 2.2 and 2.25, and H to O within 1.3. Against PySCF's r²SCAN with all electrons in 11 small molecules, the gradients at In, Ga and Zn were on average 10 to 12% too small with the usual potentials, and 2 to 4% with semicore ones, which free the next s and p shells. With either they were about 4% too small at O, and 3% too large at H. In four cells of amorphous InGaZnO₄, semicore potentials raised In's by 10%, Ga's by 9% and Zn's by 4%. No value here is corrected for that. In five defects' cells with the usual potentials, a cutoff of 600 eV or four k-points moved an element's in r²SCAN by under 1% on average. No larger cell was tried, and no second code has repeated a film. Against seven measured couplings of Zn, Ga and O in crystalline oxides and hydroxides, r²SCAN's median miss was 20%, which misses our bar of 15%, LAK's 20% and HSE06's 18%. r²SCAN's were 20 to 26% too small at three Ga, 43% at the one Zn, and up to 17% too large at three O. With semicore potentials, which we tried afterwards, its median miss was 18%. We found none at In or H, or in a film. Sites with no such form, which can be most of them, give no value. Two sites that lead to one form count once, and a quantity is over those that have it in all its methods. The methods share their atoms, so they can agree on a difference that is only the sample's scatter."], "members": [{"member": "In:Ga:Zn = 2:1:1, cooled at 10 K/ps", "note": "Over 7 values, with a standard error of about 2.0. In 1, the form leaves a lasting rearrangement of the film.", "r²SCAN": 21.2, "LAK": 21.6, "HSE06": 21.8}, {"member": "In:Ga:Zn = 4:2:3, cooled at 10 K/ps", "note": "Over 4 values, with a standard error of about 2.5. In 1, the form leaves a lasting rearrangement of the film.", "r²SCAN": 21.3, "LAK": 21.6, "HSE06": 21.8}, {"member": "In:Ga:Zn = 2:1:2, cooled at 10 K/ps", "note": "Over 8 values, with a standard error of about 1.5. In 2, the form leaves a lasting rearrangement of the film. In 1, the form lies over another that a wider search found at its site.", "r²SCAN": 21.3, "LAK": 21.7, "HSE06": 21.9}, {"member": "In:Ga:Zn = 2:1:3, cooled at 10 K/ps", "note": "Over 10 values, with a standard error of about 2.2. In 1, the form leaves a lasting rearrangement of the film.", "r²SCAN": 19.4, "LAK": 19.7, "HSE06": 20.1}], "agreement": {"margin": 3.5, "all methods": {"on_each_member's_sign": {"agree": 4, "disagree": 0}, "on_each_pair's_order": {"agree": 0, "disagree": 0, "too_close_to_tell": 6}}, "LAK against r²SCAN": {"on_each_member's_sign": {"agree": 4, "disagree": 0}, "on_each_pair's_order": {"agree": 0, "disagree": 0, "too_close_to_tell": 6}, "mean_difference": 0.35, "mean_absolute_difference_as_percent_of_the_mean_size": 1.7, "mean_absolute_difference_in_changes_between_members_as_percent_of_their_mean_size": null}, "HSE06 against r²SCAN": {"on_each_member's_sign": {"agree": 4, "disagree": 0}, "on_each_pair's_order": {"agree": 0, "disagree": 0, "too_close_to_tell": 6}, "mean_difference": 0.6, "mean_absolute_difference_as_percent_of_the_mean_size": 2.9, "mean_absolute_difference_in_changes_between_members_as_percent_of_their_mean_size": null}}}, {"quantity": "the mean over a film of the size of ⁶⁷Zn's C_Q at the nearest metal to an H on metal at charge −1 (with two electrons trapped on metals), in MHz", "methods_and_checks": ["Plane-wave PAW DFT in VASP 6.6.1, with the potentials In_d, Ga_d_GW, Zn, O and H, at 450 eV, in a periodic amorphous cell of about 72 metal atoms, made self-consistent at the one k-point (¼, ¼, ¼). Each run begins with a rough one in PBEsol, which in a charged cell gives a BRMIX warning, as it starts from neutral atoms. Every run is a single point at a structure that r²SCAN relaxed in our DFT code, in a cell that a learned potential had quenched. A defect's structure is a minimum from a search about one site. It needn't be the lowest there, nor its charge the stable one. The cell has one defect for about 100 O, and a uniform background cancels any charge. Its O are matched to the perfect film's by the least movement, which also names any vacant site, and a distance from the defect is from the nearest of that site and its H. r²SCAN and LAK are meta-GGAs, and HSE06 is a screened hybrid. A quadrupole coupling, as NMR sees it, is C_Q = eQV_zz/h, where V_zz is the largest principal value in size of the electric field gradient at the nucleus, with the atoms at rest and no spin. η is that tensor's asymmetry, from 0 to 1, and near 1 the sign of C_Q means little. Q is 2.85783 for ²H, −25.58 for ¹⁷O, 772 for ¹¹⁵In, 107 for ⁷¹Ga and 122 for ⁶⁷Zn, in mb (Pyykkö, Mol. Phys. 116, 1328, 2018), the last good to 8%. The cores are frozen, so their polarisation is left out. The atoms described are any H, any hydroxyl's O, the nearest metal to any H on metal and, where electrons are trapped, the nearby metal or pair of metals whose spheres gain most s electrons in r²SCAN. Beside an H, those must also match the metals that hold the electrons in our DFT code. If that leaves no O or no metal, the most changed one is added, which is that within 4 Å whose 1s level the defect moves most, up or down. In, Ga and Zn count as bonded to O within 2.65, 2.35 and 2.5 Å, and to H within 2.45, 2.2 and 2.25, and H to O within 1.3. Against PySCF's r²SCAN with all electrons in 11 small molecules, the gradients at In, Ga and Zn were on average 10 to 12% too small with the usual potentials, and 2 to 4% with semicore ones, which free the next s and p shells. With either they were about 4% too small at O, and 3% too large at H. In four cells of amorphous InGaZnO₄, semicore potentials raised In's by 10%, Ga's by 9% and Zn's by 4%. No value here is corrected for that. In five defects' cells with the usual potentials, a cutoff of 600 eV or four k-points moved an element's in r²SCAN by under 1% on average. No larger cell was tried, and no second code has repeated a film. Against seven measured couplings of Zn, Ga and O in crystalline oxides and hydroxides, r²SCAN's median miss was 20%, which misses our bar of 15%, LAK's 20% and HSE06's 18%. r²SCAN's were 20 to 26% too small at three Ga, 43% at the one Zn, and up to 17% too large at three O. With semicore potentials, which we tried afterwards, its median miss was 18%. We found none at In or H, or in a film. Sites with no such form, which can be most of them, give no value. Two sites that lead to one form count once, and a quantity is over those that have it in all its methods. The methods share their atoms, so they can agree on a difference that is only the sample's scatter."], "members": [{"member": "In:Ga:Zn = 2:1:1, cooled at 10 K/ps", "note": "Over 13 values, with a standard error of about 2.3. In 9, the form is shallow in r²SCAN, and may ionise in a larger cell. In 13, the form is of a sort that in HSE06 is almost never as stable as charge +1, except in Ga-rich films with no In. In 2, the form leaves a lasting rearrangement of the film. In 8, the form lies over another that a wider search found at its site.", "r²SCAN": 21.0, "LAK": 21.4, "HSE06": 21.7}, {"member": "In:Ga:Zn = 4:2:3, cooled at 10 K/ps", "note": "Over 8 values, with a standard error of about 2.2. In 6, the form is shallow in r²SCAN, and may ionise in a larger cell. In 5, the form lies over another that a wider search found at its site. In 8, the form is of a sort that in HSE06 is almost never as stable as charge +1, except in Ga-rich films with no In.", "r²SCAN": 21.5, "LAK": 21.8, "HSE06": 22.0}, {"member": "In:Ga:Zn = 2:1:2, cooled at 10 K/ps", "note": "Over 7 values, with a standard error of about 3.6. In 7, the form is of a sort that in HSE06 is almost never as stable as charge +1, except in Ga-rich films with no In. In 3, the form lies over another that a wider search found at its site. In 3, the form is shallow in r²SCAN, and may ionise in a larger cell.", "r²SCAN": 24.2, "LAK": 24.6, "HSE06": 24.8}, {"member": "In:Ga:Zn = 2:1:3, cooled at 10 K/ps", "note": "Over 12 values, with a standard error of about 2.3. In 3, the form leaves a lasting rearrangement of the film. In 5, the form lies over another that a wider search found at its site. In 12, the form is of a sort that in HSE06 is almost never as stable as charge +1, except in Ga-rich films with no In. In 9, the form is shallow in r²SCAN, and may ionise in a larger cell. In 1, the form relaxes to another structure in HSE06.", "r²SCAN": 23.3, "LAK": 23.8, "HSE06": 24.1}], "agreement": {"margin": 5.1, "all methods": {"on_each_member's_sign": {"agree": 4, "disagree": 0}, "on_each_pair's_order": {"agree": 0, "disagree": 0, "too_close_to_tell": 6}}, "LAK against r²SCAN": {"on_each_member's_sign": {"agree": 4, "disagree": 0}, "on_each_pair's_order": {"agree": 0, "disagree": 0, "too_close_to_tell": 6}, "mean_difference": 0.4, "mean_absolute_difference_as_percent_of_the_mean_size": 1.8, "mean_absolute_difference_in_changes_between_members_as_percent_of_their_mean_size": null}, "HSE06 against r²SCAN": {"on_each_member's_sign": {"agree": 4, "disagree": 0}, "on_each_pair's_order": {"agree": 0, "disagree": 0, "too_close_to_tell": 6}, "mean_difference": 0.65, "mean_absolute_difference_as_percent_of_the_mean_size": 2.9, "mean_absolute_difference_in_changes_between_members_as_percent_of_their_mean_size": null}}}]}